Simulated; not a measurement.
{"formula": "Ba2Zn4Ga3Si", "space_group": "P-4m2", "property": "orbital make-up of the electronic states", "method": {"name": "r²SCAN, with Löwdin's projections of the states", "program": "our DFT code", "known_error": "In our tests on 61 crystals, our DFT code and VASP agreed within 0.05 eV on a centre and 1 point on a share nine times in ten, but another choice of orbitals often changes a share by 10 to 60% of itself, and typically moves a centre by 0.1 eV, or by 0.3 for an early metal's d and 0.7 for a metal's p."}, "notes": ["Our DFT code projects the states on free atoms' orbitals, made orthogonal by Löwdin's method, and our own script averages over energy, so counts and shares are approximate.", "A shell's centre is the mean energy of the middle 80% of its filled states, over all its element's atoms, and its marks are the means around their 10% and 90% points. Its count includes its share of the bonds, so a formally empty shell has one too.", "In our tests against measurement (in arXiv:1505.05245 and arXiv:2007.11150), r²SCAN put the d states of Zn and Cd 1.6 to 3.2 eV too high.", "Energies are from the Fermi level, and states are counted down to −17 eV. A shell may have gaps between its marks, so its centre is a mean and needn't be a level. Weight in a distant band can pull a mark far out, and the centre too.", "Densities of states are of both spins, and are converged to about 5%, except beside narrow peaks and in dips. Those at the Fermi level are averaged over about 0.1 eV, so beside a steep edge they take in its tail.", "The rest of the states lies in shells that aren't named, such as most elements' outer s, or in no orbital, as between the atoms. Most metals' empty p shells aren't projected on, so their neighbours' counts and shares take in part of that weight.", "The empty d shell of Ba is projected on for the shares, and not for the counts.", "The d shell of Ba is wide enough to take in part of the neighbours' states, so its weight at the Fermi level can be too high.", "These states are calculated without spin–orbit coupling, which would split Ba 5p."], "structure": {"cell": {"a": 4.454, "c": 10.895}, "sites": [["Ba", "2g", 0, 0.5, 0.2525], ["Zn", "1a", 0, 0, 0], ["Zn", "1b", 0.5, 0.5, 0], ["Zn", "2g", 0, 0.5, 0.6261], ["Ga", "1c", 0.5, 0.5, 0.5], ["Ga", "2g", 0, 0.5, 0.8721], ["Si", "1d", 0, 0, 0.5]], "relaxed_in": "r²SCAN", "starting_structure": "a calculated one from the Alexandria database"}, "values": {"filled_shells": {"Ba 5p": {"electrons_per_atom": 6.0, "centre_eV": -13.24, "lower_mark_eV": -13.4, "upper_mark_eV": -12.1}, "Zn 3d": {"electrons_per_atom": 10.0, "centre_eV": -7.29, "lower_mark_eV": -7.7, "upper_mark_eV": -6.9}, "Ga 4s": {"electrons_per_atom": 1.6, "centre_eV": -5.93, "lower_mark_eV": -8.4, "upper_mark_eV": -2.2}, "Ga 4p": {"electrons_per_atom": 3.1, "centre_eV": -2.16, "lower_mark_eV": -7.2, "upper_mark_eV": -0.3}, "Si 3p": {"electrons_per_atom": 3.5, "centre_eV": -2.61, "lower_mark_eV": -6.9, "upper_mark_eV": -0.5}}, "states_at_the_fermi_level_per_eV_per_atom": 0.44, "mean_states_per_eV_per_atom_in_ranges_from_the_fermi_level": {"−1.5 to 0 eV": 0.49, "−0.3 to 0 eV": 0.45, "0 to 0.3 eV": 0.36, "0 to 1.5 eV": 0.27}, "shares_at_the_fermi_level_percent": {"Ga 4p": 42, "Ba 5d": 27, "Si 3p": 13, "Ga 4s": 4, "Zn 3d": 2, "the rest": 13}, "states_at_the_fermi_level_per_eV_per_atom_of_its_element": {"Ba 5d": 0.58, "Zn 3d": 0.017, "Ga 4s": 0.061, "Ga 4p": 0.61, "Si 3p": 0.56}}, "ground_state": {"method": "r²SCAN", "program": "our DFT code", "energy_above_hull_meV_per_atom": 72, "magnetic_order": "none"}, "notes_on_the_results": {"notes": ["Within 1.5 eV of the Fermi level the density of states, per eV and atom and averaged over about 0.1 eV, is highest (0.67) at −0.65 eV. It stays above half of that from −1.63 to +0.18 eV, which reaches beyond those 1.5 eV. Within 1.5 eV of the Fermi level it is lowest (0.21) at the upper end of that range."]}, "run_times": {"this_property": ["Our DFT code, r²SCAN single point with density of states, 2 runs (10 atoms, 256 k-points, 1,350-point k-mesh for the density of states): 36 to 38 s each on 16 vCPUs (AMD EPYC).", "Of these, the runs added for the analysis of the shells (methods run: r²SCAN) used 9.6 vCPU-minutes.", "Of these, the runs added for the analysis of the Fermi level (methods run: r²SCAN) used 10 vCPU-minutes.", "A calculation may also rest on runs that weren't added for it."]}}